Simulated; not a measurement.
{"formula": "Ba2MgGa", "space_group": "Cmcm", "property": "relaxed structure and formation energy", "method": {"name": "r²SCAN", "program": "dft", "known_error": "On alloys and other crystals with few anions or none in our tests, it missed measured formation enthalpies by 0.05 eV per atom and volumes by 1.5% on average. Its competing phases and elements may have used any of our builds. Put on one zero, their energies agreed within 0.13 meV per atom in nine of ten, but about one magnetic run in fifty ended in another state."}, "notes": ["A learned potential took the relaxation's first steps, and DFT finished it. No distortion of lower symmetry was looked for, except any that an order of spins or orbitals brings, so the crystal may be unstable against one.", "The hull is built from a list of measured and predicted phases of these elements, in the same method. Most of those were relaxed by a learned potential and then loosely by DFT, which in a few left the potential's cell as it was.", "The states at the Fermi level are averaged over about 0.1 eV.", "The formation energy is relative to bcc Ba, hcp Mg and α-Ga."], "caution": "Some of these results are doubtful; see the notes after them.", "structure": {"cell": {"a": 10.593, "b": 8.633, "c": 6.153}, "sites": [["Ba", "8g", 0.1703, 0.3608, 0.25], ["Mg", "4a", 0, 0, 0], ["Ga", "4c", 0, 0.7223, 0.25]], "relaxed_in": "r²SCAN", "before_relaxation": {"source": "a calculated one from the Alexandria database", "space_group": "Cmcm", "cell": {"a": 10.681, "b": 8.626, "c": 6.181}, "sites": [["Ba", "8g", 0.1723, 0.3602, 0.25], ["Mg", "4a", 0, 0, 0], ["Ga", "4c", 0, 0.7172, 0.25]]}}, "values": {"formation_energy_eV_per_atom": -0.299, "energy_above_hull_meV_per_atom": 0, "cohesive_energy_eV_per_atom": 2.46, "band_gap_eV": 0.0, "states_at_fermi_level_per_eV_per_atom": 0.61, "unenhanced_sommerfeld_coefficient_mJ_per_K2_per_mol_of_atoms": 1.45, "density_g_per_cm3": 4.35, "volume_Å3_per_atom": 35.17, "magnetic_order": "ferromagnetic", "kind_of_order_is_decided_in_this_method": true, "net_moment_μB_per_formula_unit": 0.48, "dimensions_of_bonding": 3, "is_polar": false, "nearest_neighbours_Å": {"Mg–Ga": 2.85, "Ba–Ga": 3.6}, "neighbours": {"Ba": "4 Ga (1 at 3.60, 2 at 3.64 and 1 at 3.69 Å), 5 Ba (1 at 3.61, 2 at 3.90 and 2 at 4.00 Å) and 4 Mg (2 at 3.91 and 2 at 4.00 Å)", "Mg": "2 Ga at 2.85 Å, 2 Mg at 3.08 Å and 8 Ba (4 at 3.91 and 4 at 4.00 Å) [icosahedron]", "Ga": "2 Mg at 2.85 Å (65° apart) and 8 Ba (2 at 3.60, 4 at 3.64 and 2 at 3.69 Å)"}, "lowest_mixture_of_other_formulas": [{"formula": "Ba8Ga7", "space_group": "P2_13", "share_of_atoms": 0.536, "formation_energy_eV_per_atom": -0.468, "structure_is_from": "the Materials Project"}, {"formula": "BaMg2", "space_group": "P6_3/mmc", "share_of_atoms": 0.375, "formation_energy_eV_per_atom": -0.097, "structure_is_from": "the Materials Project"}, {"formula": "Ba", "share_of_atoms": 0.089}], "energy_above_that_mixture_meV_per_atom": -12}, "notes_on_the_results": {"notes": ["Learned potentials relaxed some other structures of this formula and put them higher, and DFT didn't calculate them. The nearest is in space group Fm-3m, and is estimated to lie about 105 meV per atom higher.", "The relaxed crystal is itself among the listed phases, one from Alexandria.", "DFT often gives a metal weak moments that the real one lacks, so this one's may not be real."]}, "run_times": {"relaxation_and_ground_state": ["The learned potential PET-MAD, first guess at the structure, which DFT may not use (8 atoms): 13 s on 4 vCPUs (AMD EPYC).", "r²SCAN single point, 8 runs (8 atoms): from 9 s (120 k-points, light settings) to 29 s (120 k-points, spin-polarised, light settings) on 4 vCPUs (AMD EPYC), summing to 2.7 min.", "r²SCAN single point, 2 runs (16 atoms, 60 k-points, spin-polarised, light settings): 10 to 12 s each on 16 vCPUs (AMD EPYC).", "r²SCAN relaxation, 4 runs (8 atoms): from 10 s (144 k-points, 5 steps) to 29 s (336 k-points, spin-polarised, 4 steps) on 16 vCPUs (AMD EPYC), summing to 73 s.", "r²SCAN single point with band energies (8 atoms, 336 k-points, bands at 154 k-points, spin-polarised): 30 s on 16 vCPUs (AMD EPYC).", "Together these used 45 vCPU-minutes."]}}